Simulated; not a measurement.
{"formula": "Y3CSb", "space_group": "Cmcm", "property": "relaxed structure and formation energy", "method": {"name": "r²SCAN", "program": "dft", "known_error": "On compounds other than oxides and halides in our tests, it missed measured formation enthalpies by 0.06 eV per atom and volumes by 1.6% on average. Its competing phases and elements may have used any of our builds. Put on one zero, their energies agreed within 0.13 meV per atom in nine of ten, but about one magnetic run in fifty ended in another state."}, "notes": ["A learned potential took the relaxation's first steps, and DFT finished it. No distortion of lower symmetry was looked for, except any that an order of spins or orbitals brings, so the crystal may be unstable against one.", "The values with spin–orbit coupling rest on a further run, with no atom moved and the spins started along c. All the others leave it out.", "The hull is built from a list of measured and predicted phases of these elements, in the same method. Most of those were relaxed by a learned potential and then loosely by DFT, which in a few left the potential's cell as it was.", "In our tests the cohesive energies of 22 transition metals missed by 0.4 eV per atom on average, and a compound carries its elements' errors in proportion.", "The states at the Fermi level are averaged over about 0.1 eV.", "A label such as Y1 counts that element's sites, in the structure's order.", "The formation energy is relative to hcp Y (ferromagnetic in r²SCAN, unlike the real metal; the moments lower that metal by about 40 meV per Y atom), graphite and rhombohedral Sb.", "Our list of phases has no other structure of this formula, so none was compared.", "r²SCAN can give a metal moments that are too large, or that the real one lacks, and can choose the wrong order."], "values": {"formation_energy_eV_per_atom": -0.834, "energy_above_hull_meV_per_atom": 0, "cohesive_energy_eV_per_atom": 5.34, "band_gap_eV": 0.0, "states_at_fermi_level_per_eV_per_atom": 0.65, "unenhanced_sommerfeld_coefficient_mJ_per_K2_per_mol_of_atoms": 1.53, "density_g_per_cm3": 5.62, "volume_Å3_per_atom": 23.67, "magnetic_order": "antiferromagnetic", "kind_of_order_is_decided_in_this_method": true, "net_moment_μB_per_formula_unit": 0.0, "formation_energy_with_spin_orbit_eV_per_atom": -0.835, "band_gap_with_spin_orbit_eV": 0.0, "states_at_fermi_level_with_spin_orbit_per_eV_per_atom": 0.65, "dimensions_of_bonding": 3, "is_polar": false, "nearest_neighbours_Å": {"Y–C": 2.5, "Y–Sb": 3.14}, "neighbours": {"Y1": "2 C at 2.50 Å (149° apart), 3 Sb (2 at 3.14 and 1 at 3.85 Å) and 8 Y (4 at 3.53 and 4 at 3.59 Å)", "Y2": "2 C at 2.54 Å (100° apart), 3 Sb (2 at 3.19 and 1 at 3.28 Å) and 5 Y (1 at 3.26, 2 at 3.53 and 2 at 3.59 Å)", "C": "6 Y (2 at 2.50 and 4 at 2.54 Å) [CY₆ octahedron, angles 80 to 100°]", "Sb": "9 Y (8 at 3.14 to 3.28 and 1 at 3.85 Å)"}, "shortest_distances_of_other_pairs_Å": {"Sb–Sb": 3.89}, "lowest_mixture_of_other_formulas": [{"formula": "Y2C", "space_group": "R-3m", "share_of_atoms": 0.6, "formation_energy_eV_per_atom": -0.418, "structure_is_from": "the Materials Project"}, {"formula": "YSb", "space_group": "Fm-3m", "share_of_atoms": 0.4, "formation_energy_eV_per_atom": -1.399, "structure_is_from": "the Materials Project"}], "energy_above_that_mixture_meV_per_atom": -23}, "structure": {"cell": {"a": 3.887, "b": 12.644, "c": 9.631}, "sites": [["Y", "4c", 0, 0.052, 0.25], ["Y", "8f", 0, 0.3765, 0.0494], ["C", "4a", 0, 0, 0], ["Sb", "4c", 0, 0.7474, 0.25]], "relaxed_in": "r²SCAN", "before_relaxation": {"source": "a calculated one from the Open Quantum Materials Database", "space_group": "Cmcm", "cell": {"a": 3.86, "b": 12.636, "c": 9.711}, "sites": [["Y", "4c", 0, 0.0489, 0.25], ["Y", "8f", 0, 0.3758, 0.0465], ["C", "4a", 0, 0, 0], ["Sb", "4c", 0, 0.7487, 0.25]]}}, "notes_on_the_results": {"notes": ["The relaxed crystal is itself among the listed phases, one from OQMD."]}, "run_times": {"relaxation_and_ground_state": ["The learned potential PET-MAD, first guess at the structure, which DFT may not use (10 atoms): 12 s on 4 vCPUs (Intel Xeon).", "r²SCAN single point, 8 runs (10 atoms): from 14 s (192 k-points, light settings) to 61 s (192 k-points, spin-polarised, light settings) on 4 vCPUs (AMD EPYC), summing to 4.3 min.", "r²SCAN single point, 5 runs (spin-polarised): from 14 s to 49 s (both of those: 20 atoms, 96 k-points, light settings) on 16 vCPUs (AMD EPYC), summing to 2.4 min.", "r²SCAN relaxation, 3 runs: from 12 s (10 atoms, 160 k-points, 6 steps) to 32 s (20 atoms, 84 k-points, spin-polarised, 6 steps) on 16 vCPUs (AMD EPYC), summing to 76 s.", "r²SCAN single point with band energies (20 atoms, 216 k-points, bands at 117 k-points, spin-polarised): 57 s on 16 vCPUs (AMD EPYC).", "r²SCAN single point with density of states (20 atoms, 48 k-points, 384-point k-mesh for the density of states, spin-polarised): 39 s on 16 vCPUs (AMD EPYC).", "r²SCAN+SOC single point with density of states (20 atoms, 48 k-points, 384-point k-mesh for the density of states): 2.5 min on 16 vCPUs (AMD EPYC).", "Together these used 2.4 vCPU-hours."]}}